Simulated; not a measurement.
{"formula": "RbTlCdSe2", "space_group": "C2/m", "property": "band gap", "method": {"name": "HSE06, without phonons or spin–orbit coupling, but for the values that name the coupling", "program": "dft", "known_error": "In our tests on 150 semiconductors to which it gave 1 to 4 eV, HSE06 missed the measured gap by 0.3 eV on average, and was up to about 1 eV too narrow in ionic ones."}, "notes": ["HSE06's band edges were sought on its k-mesh, at points where the ground state's bands lie at or near their edges, and where its own levels pointed to a narrower gap. So a place that symmetry doesn't fix is usually taken from those bands, and is only rough.", "The change that spin–orbit coupling makes to the gap is from HSE06 made self-consistent with it.", "In our tests on 16 gaps under 4 eV, HSE06 with the coupling was 0.2 eV narrower than measured on average, and it can be 1 eV narrower in an ionic crystal.", "Coordinates of k are in the reciprocal axes of the conventional cell."], "caution": "The crystal's structure or ground state is in some doubt; see the notes after the results.", "values": {"band_gap_eV": 1.95, "gap_type": "indirect", "valence_top_at": "zone-boundary point k = (0, 0, 0.5)", "conduction_bottom_at": "near k = (0.01, 0.47, −0.5)", "least_direct_gap_eV": 2.35, "least_direct_gap_at": "near k = (0.23, 0, −0.53)", "band_gap_with_spin_orbit_eV": 1.88, "least_direct_gap_with_spin_orbit_eV": 2.22}, "structure": {"cell": {"a": 17.397, "b": 4.422, "c": 9.764, "beta": 120.18}, "sites": [["Rb", "4i", 0.2307, 0, 0.2377], ["Tl", "4i", 0.435, 0, 0.1028], ["Cd", "4i", 0.0703, 0, 0.4372], ["Se", "4i", 0.1125, 0, 0.7429], ["Se", "4i", 0.3755, 0, 0.6406]], "relaxed_in": "r²SCAN+rVV10", "starting_structure": "a calculated one from the Alexandria database"}, "ground_state": {"method": "r²SCAN+rVV10", "program": "dft", "energy_above_hull_meV_per_atom": 29, "band_gap_eV": 1.51, "band_gap_with_spin_orbit_eV": 1.45, "magnetic_order": "none"}, "notes_on_the_results": {"notes": ["The remaining notes are on the crystal's structure and ground state.", "The crystal's strongest bonds, judged by their lengths, formed layers before its relaxation, and now form a three-dimensional network."]}, "run_times": {"this_property": ["HSE06 single point with band energies, 2 runs (10 atoms): 17 s (16 k-points, bands at 3 k-points) and 58 s (36 k-points, bands at 8 k-points) on 16 vCPUs (Intel Xeon).", "HSE06+SOC single point with band energies (10 atoms, 16 k-points, bands at 3 k-points): 1.8 min on 32 vCPUs (Intel Xeon).", "Together these used 77 vCPU-minutes."]}}